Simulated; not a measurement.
{"formula": "Na2Ti2As2O", "space_group": "I4/mmm", "property": "sound speeds, the Debye temperature, and rough estimates of the thermal conductivity", "method": {"name": "Christoffel's equation for sound, starting from the crystal as relaxed in r²SCAN+rVV10", "program": "dft", "run_in": "r²SCAN+rVV10", "by_quantity": ["Debye temperature, longitudinal speed of sound, transverse speed of sound: r²SCAN+rVV10, from the elastic constants"], "in_general": "The elastic constants, from strained cells in the ground state's own method, give the speeds and the Debye temperature. Cahill's model gives the conductivity of a glass, and Slack's formula a rough one for the crystal, with no scattering calculated and the anharmonicity guessed from Poisson's ratio. In our test on 51 measured crystals, with r²SCAN's elastic constants, Slack's was typically off by a factor of 2.6, either way. The ground state's own program gives the stresses. Our own scripts fit the elastic constants to them, and apply the published formulas."}, "values": {"longitudinal_sound_speed_of_a_polycrystal_in_km/s": 5.54, "shear_sound_speed_of_a_polycrystal_in_km/s": 3.19, "Debye_mean_of_the_sound_speeds_in_km/s": 3.45, "highest_sound_speed_in_any_direction_in_km/s": 6.95, "lowest_sound_speed_in_any_direction_in_km/s": 2.64, "acoustic_impedance_of_a_polycrystal_in_MRayl": 22.7, "Debye_temperature_from_the_elastic_constants_in_K": 394, "least_lattice_thermal_conductivity_at_300_K_by_Cahill's_model_in_W/(m_K)": 0.87, "lattice_thermal_conductivity_at_300_K_by_Slack's_formula_in_W/(m_K)": 9.0}, "structure": {"cell": {"a": 4.055, "c": 15.121}, "sites": [["Na", "4e", 0, 0, 0.1813], ["Ti", "4c", 0, 0.5, 0], ["As", "4e", 0, 0, 0.3812], ["O", "2a", 0, 0, 0]], "relaxed_in": "r²SCAN+rVV10", "starting_structure": "a calculated one from the Materials Project"}, "notes_on_the_results": {"notes": ["Sound, from the elastic constants by the DFT code's r²SCAN+rVV10: in a polycrystal 5.54 km/s lengthwise and 3.19 in shear, from a bulk modulus of 70.1 GPa, a shear modulus of 41.9 GPa and a density of 4.11 g/cm³. Its acoustic impedance is 22.7 MRayl.", "The three waves' speeds in km/s are 6.30, 4.27 and 2.64 along a; 4.68, 2.64 and 2.64 along c. Over all directions they range from 2.64 to 6.95.", "Debye temperature: 394 K, from a mean speed of 3.45 km/s, which is over the single crystal's directions and weights the slowest waves most.", "Cahill's model gives 0.87 W/(m K) at 300 K for the conductivity that its lattice would have as a glass, which is roughly the least that it could have.", "Slack's formula gives 9 W/(m K) at 300 K, for 7 atoms in the primitive cell and a Grüneisen parameter of 1.51, which is only guessed from Poisson's ratio, 0.25. No scattering of phonons was calculated."]}, "run_times": {"this_calculation": ["r²SCAN+rVV10 relaxation in a fixed cell for the elastic constants, 9 runs (28 atoms, 6×6×6 k-mesh, spin-polarised): from 3.0 min (4 steps) to 11 min (8 steps) on 16 vCPUs, summing to 59 min."]}}